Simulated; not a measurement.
{"series": "CHCCHCHO* → CHCHCCH* + O*, on the clean faces of conductors", "what_changes": "the face", "about": "These values are gathered from the members' own records, and the series may have further members that aren't given here. A pair of members is compared in the methods that have both. The methods disagree on it if two put it in opposite orders, each by more than any stated margin, and it's otherwise too close to tell if one is within that margin. Signs are counted likewise. A percentage is null where the mean size is within the margin. Agreement between methods doesn't show that they're right.", "quantities": [{"quantity": "the reaction's energy, in eV", "methods_and_checks": ["Plane-wave PAW DFT. rev-vdW-DF2 made the structures and vibrations, from starts that learned potentials proposed, and r²SCAN+rVV10, optB88-vdW and RPBE are single points on those structures. optB88-vdW is close kin to rev-vdW-DF2, so their agreement shows little, and RPBE has no dispersion, so it binds large fragments too weakly. A star marks what is adsorbed. Each fragment is alone in its cell on a clean face, where a film that grows is crowded and rough. Energies are electronic, with no zero-point energy unless they say so. Against 9 binding energies of H, O and small molecules on Ru, Rh and Ir, derived from measurements, the mean absolute error was 0.33 eV (29% of the mean size) in rev-vdW-DF2, 0.49 (43%) in r²SCAN+rVV10, 0.33 (29%) in optB88-vdW and 0.29 (25%) in RPBE. In rev-vdW-DF2, all of them were too strong. RPBE's error is mostly that of NH₃ and two alkanes, which it binds too weakly or not at all. In rev-vdW-DF2, 7 differences between them of over 0.2 eV (0.61 on average) were 25% off, and 100% had the right sign. So rev-vdW-DF2 missed our pass mark (0.2 eV and 25%, with differences under 50% off and 85% right in sign). Trends between faces are barely tested. No measured case had a halogen, a precursor or a large ligand, or was on Mo or a compound."], "members": [{"member": "Pt(111)", "rev-vdW-DF2": 0.45, "r²SCAN+rVV10": 0.29, "optB88-vdW": 0.52, "RPBE": 0.63}, {"member": "Rh(100)", "rev-vdW-DF2": -0.06, "r²SCAN+rVV10": -0.13, "optB88-vdW": -0.05, "RPBE": -0.03}], "agreement": {"margin": 0.05, "all methods but RPBE": {"on_each_member's_sign": {"agree": 1, "disagree": 0, "too_close_to_tell": 1}, "on_each_pair's_order": {"agree": 1, "disagree": 0}}, "all methods": {"on_each_member's_sign": {"agree": 1, "disagree": 0, "too_close_to_tell": 1}, "on_each_pair's_order": {"agree": 1, "disagree": 0}}, "r²SCAN+rVV10 against rev-vdW-DF2": {"on_each_member's_sign": {"agree": 2, "disagree": 0}, "on_each_pair's_order": {"agree": 1, "disagree": 0}, "mean_difference": -0.115, "mean_absolute_difference_as_percent_of_the_mean_size": 45.1, "mean_absolute_difference_in_changes_between_members_as_percent_of_their_mean_size": 17.6}, "optB88-vdW against rev-vdW-DF2": {"on_each_member's_sign": {"agree": 1, "disagree": 0, "too_close_to_tell": 1}, "on_each_pair's_order": {"agree": 1, "disagree": 0}, "mean_difference": 0.04, "mean_absolute_difference_as_percent_of_the_mean_size": 15.7, "mean_absolute_difference_in_changes_between_members_as_percent_of_their_mean_size": 11.8}, "RPBE against rev-vdW-DF2": {"on_each_member's_sign": {"agree": 1, "disagree": 0, "too_close_to_tell": 1}, "on_each_pair's_order": {"agree": 1, "disagree": 0}, "mean_difference": 0.105, "mean_absolute_difference_as_percent_of_the_mean_size": 41.2, "mean_absolute_difference_in_changes_between_members_as_percent_of_their_mean_size": 29.4}}}, {"quantity": "the barrier, as the rise from the reactants to the highest of them, the top and the products, in eV", "methods_and_checks": ["Plane-wave PAW DFT. rev-vdW-DF2 made the structures and vibrations, from starts that learned potentials proposed, and r²SCAN+rVV10, optB88-vdW and RPBE are single points on those structures. optB88-vdW is close kin to rev-vdW-DF2, so their agreement shows little, and RPBE has no dispersion, so it binds large fragments too weakly. A star marks what is adsorbed. Each fragment is alone in its cell on a clean face, where a film that grows is crowded and rough. Energies are electronic, with no zero-point energy unless they say so. Against 15 barriers of small molecules on Ru, Rh, Ir and NiAl, derived from measurements (three are those of functionals that match molecular beams, one of them RPBE), the mean absolute error was 0.41 eV (46% of the mean size) in rev-vdW-DF2, 0.50 (55%) in r²SCAN+rVV10, 0.35 (39%) in optB88-vdW and 0.16 (18%) in RPBE. On average rev-vdW-DF2 put the 7 from the gas 0.56 eV (77%) too low, the 5 splittings on the surface 0.29 eV (31%) too low and the 3 recombinations 0.28 eV (22%) too high. In rev-vdW-DF2, 29 differences between them of over 0.2 eV (0.87 on average) were 58% off, and 86% had the right sign. So rev-vdW-DF2 missed our pass mark (0.2 eV and 25%, with differences under 50% off and 85% right in sign). RPBE met it. Trends between faces are barely tested. No measured case had a halogen, a precursor or a large ligand, or was on Mo or a silicide."], "members": [{"member": "Pt(111)", "rev-vdW-DF2": 1.61, "r²SCAN+rVV10": 1.75, "optB88-vdW": 1.6, "RPBE": 1.68}, {"member": "Rh(100)", "rev-vdW-DF2": 1.11, "r²SCAN+rVV10": 1.18, "optB88-vdW": 1.09, "RPBE": 1.1}], "agreement": {"margin": 0.05, "all methods but RPBE": {"on_each_member's_sign": {"agree": 2, "disagree": 0}, "on_each_pair's_order": {"agree": 1, "disagree": 0}}, "all methods": {"on_each_member's_sign": {"agree": 2, "disagree": 0}, "on_each_pair's_order": {"agree": 1, "disagree": 0}}, "r²SCAN+rVV10 against rev-vdW-DF2": {"on_each_member's_sign": {"agree": 2, "disagree": 0}, "on_each_pair's_order": {"agree": 1, "disagree": 0}, "mean_difference": 0.105, "mean_absolute_difference_as_percent_of_the_mean_size": 7.7, "mean_absolute_difference_in_changes_between_members_as_percent_of_their_mean_size": 14.0}, "optB88-vdW against rev-vdW-DF2": {"on_each_member's_sign": {"agree": 2, "disagree": 0}, "on_each_pair's_order": {"agree": 1, "disagree": 0}, "mean_difference": -0.015, "mean_absolute_difference_as_percent_of_the_mean_size": 1.1, "mean_absolute_difference_in_changes_between_members_as_percent_of_their_mean_size": 2.0}, "RPBE against rev-vdW-DF2": {"on_each_member's_sign": {"agree": 2, "disagree": 0}, "on_each_pair's_order": {"agree": 1, "disagree": 0}, "mean_difference": 0.03, "mean_absolute_difference_as_percent_of_the_mean_size": 2.9, "mean_absolute_difference_in_changes_between_members_as_percent_of_their_mean_size": 16.0}}}]}